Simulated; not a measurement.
{"formula": "SmAlO3", "space_group": "Pnma", "property": "the electronic and static permittivities, Born charges and optical vibrations at Γ", "method": {"name": "the dielectric response, starting from the crystal as relaxed in PBE0", "program": "our DFT code", "run_in": "PBE0", "by_quantity": ["birefringence: PBE0, of the electrons alone, at long wavelengths; in size", "refractive index: PBE0, of the electrons alone, at long wavelengths"], "in_general": "Perturbation theory gives the electronic permittivity and, except in most magnets, the Born charges. Where it can't take the ground state's functional, another stands in. Harmonic vibrations give the ions' part. Against measurements, r²SCAN's electronic permittivity was typically 5% off (HSE06's 2%), at worst 31% high or 66% low, and the top frequency 3%. Across 120 crystals, r²SCAN's static permittivity was typically 4% off below 20, and 21% above. Our DFT code gives the electrons' response and force constants. A repeat uses VASP. Our own scripts take slopes where runs give only forces or Berry phases, impose symmetry and sum rules, find the modes, and apply Gonze and Lee's formulas.", "caveats": ["Our DFT code calculated the response to a field and the vibrations at Γ by perturbation theory in PBE0, for the relaxed crystal. The force constants come from a coarser k-mesh than usual, and are corrected by the change that r²SCAN shows between the two. The field's k-mesh was a little too coarse. So the response is corrected by two thirds of the change that r²SCAN shows from that mesh to a converged one, since HSE06's electronic permittivity changed by about that share in our tests.", "Our PAW files hold the 4f electrons of Sm in the core, as those of a trivalent ion, so its 4f moments and levels are left out unless a method treats that shell by name."]}, "structure": {"cell": {"a": 5.298, "b": 7.461, "c": 5.272}, "sites": [["Sm", "4c", 0.0332, 0.25, 0.4922], ["Al", "4a", 0, 0, 0], ["O", "4c", 0.4881, 0.25, 0.5689], ["O", "8d", 0.2201, 0.5368, 0.7209]], "relaxed_in": "PBE0", "starting_structure": "a measured one from the Crystallography Open Database"}, "values": {"electronic_permittivity": 3.91, "static_permittivity": 18.6, "refractive_index": 1.977, "birefringence": 0.032, "lowest_optical_vibration_at_Γ_in_cm⁻¹": 90, "highest_vibration_at_Γ_without_the_longitudinal_shift_in_cm⁻¹": 760, "highest_vibration_at_Γ_with_the_longitudinal_shift_in_cm⁻¹": 760}, "notes_on_the_results": {"notes": ["Our DFT code calculated the response to a field and the vibrations at Γ by perturbation theory in PBE0, for the relaxed crystal. The force constants come from a coarser k-mesh than usual, and are corrected by the change that r²SCAN shows between the two. The field's k-mesh was a little too coarse. So the response is corrected by two thirds of the change that r²SCAN shows from that mesh to a converged one, since HSE06's electronic permittivity changed by about that share in our tests. Uncorrected, its mean is 3.90.", "Electronic permittivity ε∞, with the ions held: 3.91 along a, 3.85 along b and 3.97 along c, with a mean of 3.91. Well below the gap and above the vibrations, the mean gives a refractive index of 1.977, and the birefringence is 0.032.", "Born charges in e, as means over directions: Sm +4.05, Al +2.98, O1 −2.34 (principal values −2.51, −2.38 and −2.12), O2 −2.34.", "Static permittivity, with the ions free and the cell held: 19.8 along a, 17.9 along b and 18.2 along c, with a mean of 18.6. Of the 14.7 that the ions add to the mean, 3.42 comes from the vibration at 199 cm⁻¹ (kinetic energy 49% O, 35% Sm and 16% Al), 3.11 from that at 204 cm⁻¹ (52% O, 32% Sm and 16% Al) and 3.00 from that at 212 cm⁻¹ (50% O, 32% Sm and 18% Al). The lowest vibration that adds 0.1 or more is at 136 cm⁻¹ (89% Sm), and adds 0.33. The polar vibrations' mean frequency, weighted by what each adds and taken over inverse squares, is 233 cm⁻¹.", "Optical vibrations at Γ, without the longitudinal shift, run from 90 to 760 cm⁻¹, and number 57. The lowest one's kinetic energy is 90% Sm, and the highest one's 100% O. With the field that a long polar wave brings, the polar vibrations reach 756 cm⁻¹ at most, so the highest frequency is still the 760 of one that isn't polar."]}, "run_times": {"this_calculation": ["Our DFT code, PBE0 DFPT Γ-point phonons with their ground state (20 atoms, 24 k-points): 12 min on 16 vCPUs (AMD EPYC).", "Our DFT code, r²SCAN DFPT Γ-point phonons with their ground state, 2 runs (20 atoms): 46 s (24 k-points) and 2.9 min (54 k-points) on 16 vCPUs (AMD EPYC).", "Our DFT code, PBE0 single point (20 atoms, 18 k-points): 40 s on 16 vCPUs (AMD EPYC).", "Our DFT code, PBE0 DFPT permittivity and Born charges with their ground state (20 atoms, 18 k-points): 2.0 min on 16 vCPUs (AMD EPYC).", "Our DFT code, r²SCAN DFPT permittivity and Born charges with their ground state, 2 runs (20 atoms): 15 s (18 k-points) and 35 s (54 k-points) on 16 vCPUs (AMD EPYC).", "Together these used 5.0 vCPU-hours."]}}